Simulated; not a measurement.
{"formula": "Sr3Ga2P4", "space_group": "C2/c", "property": "self-trapping of a carrier as a small polaron", "of": {"carrier": "electron"}, "method": {"name": "r²SCAN supercell at one k-point, searched from several distortions in PBEsol, with the carrier's self-interaction avoided by taking its energy from an orbital of the distorted, neutral cell and its forces from a run with a twentieth of it", "program": "VASP 6.6.1, with our DFT code for the permittivities", "known_error": "In 34 cases in oxides and halides, of which only three were free holes, it agreed with measurement on whether a carrier traps itself."}, "notes": ["A starting distortion around a single atom was calculated for Ga and Sr, and for no other element.", "Only a few of the crystal's bonds and sites were distorted, so a trap elsewhere isn't ruled out.", "The remaining notes are on the crystal's structure and ground state.", "The gap in r²SCAN is typically 20 to 30% too narrow, by our tests."], "caution": "The crystal's structure or ground state is in some doubt; see the notes after the results.", "structure": {"cell": {"a": 13.201, "b": 10.219, "c": 6.661, "beta": 90.41}, "sites": [["Sr", "4e", 0, 0.1003, 0.25], ["Sr", "8f", 0.1235, 0.3712, 0.5393], ["Ga", "8f", 0.2037, 0.1205, 0.9174], ["P", "8f", 0.1194, 0.3231, 0.0224], ["P", "8f", 0.1581, 0.0817, 0.5757]], "relaxed_in": "r²SCAN", "starting_structure": "a calculated one from the Materials Project"}, "values": {"trapping_energy_eV": 0.0}, "ground_state": {"method": "r²SCAN", "program": "our DFT code", "energy_above_hull_meV_per_atom": 0, "magnetic_order": "none"}, "notes_on_the_results": {"notes": ["The supercell has 54 atoms, and its images lie 10.2 Å apart. In that cell, at one mean-value k-point, away from Γ, VASP relaxed four starting distortions with PBEsol, in which none bound the electron, and then the likeliest of them with r²SCAN. In r²SCAN, at that k-point, the undistorted cell's lowest empty orbital is 42% on Ga, 33% on Sr and 25% on P, counting only what lies within spheres about the atoms, which would miss much of it if it is s-like.", "No self-trapped electron was found. From the likeliest starting structure it spread too far to count as localised in both functionals, even when the forces that it exerts on the atoms were artificially increased. So the trapping energy is given as 0. A large polaron, wider than the cell, isn't ruled out.", "The remaining notes are on the crystal's structure and ground state.", "Learned potentials relaxed some other structures of this formula and put them higher, and DFT didn't calculate them, so one may still be lower."]}, "run_times": {"this_property": ["Our DFT code, r²SCAN single point (18 atoms, 24 k-points): 11 s on 4 vCPUs (AMD EPYC).", "Our DFT code, r²SCAN DFPT Γ-point phonons, permittivity and Born charges with their ground state (18 atoms, 32 k-points, further k-points of its own for the field's response): 2.4 min on 16 vCPUs (AMD EPYC).", "pydefect, finite-size charge corrections: 3 s on 4 vCPUs (AMD EPYC)."]}}